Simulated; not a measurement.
{"what": "The passage of one Rh atom through monolayer 1T-HfSe₂ with one Se vacancy in the upper face.", "series": ["Metals through monolayer 1T-HfSe₂ with one Se vacancy in the upper face (the metal changes)", "Rh through openings in monolayer 1T-HfSe₂ (the opening changes)", "Rh through sheets with one chalcogen vacancy in the upper face (the sheet changes)"], "method": "Plane-wave PAW DFT in our DFT code, with a smooth cutoff about 450 eV, Gaussian smearing of 0.01 eV, a dipole correction and a search for lower electronic states at each minimum and top. Structures, and every value that names no other method, are from r²SCAN+rVV10 on Γ alone, at its own lattice constant. The values of HSE06+rVV10, rev-vdW-DF2, RPBE are single points at those structures, and not their own minima or saddles. HSE06's rVV10 has our DFT code's own fitted damping. RPBE has no dispersion. Each value under energies includes the change that r²SCAN+rVV10 gave on a Γ-centred 3×3 k-mesh. The periodic cell is neutral, with one guest, and the sheet free-standing, with no substrate, metal film or field. Energies are static, with no zero-point or thermal terms, and with collinear spin and no spin–orbit coupling.", "search": "The learned potential PET-MAD-S 1.6 proposed the structures: it dropped the atom on up to ten spots of each face (or of one, where they're alike) and put it at 16 random places in the sheet, all within 2.8 Å of the defect's middle, and relaxed 12 ways through, of which 2 had their minima relaxed in DFT. The minima and tops given here were then relaxed in r²SCAN+rVV10, with every atom free and the cell fixed, the tops by a climbing elastic band. The atom was also dropped into the widest channel in r²SCAN+rVV10 itself. The path is the lowest over all those hops, which may be joined through copies by symmetry. Hops that looked far lower than the highest weren't climbed. No path was tried on which the atom stays behind in place of one of the sheet's, so a lower route may exist.", "lab_check": "The barriers are unchecked, as we found no measured one for a metal's passage through a known opening. Against related measurements, mostly on supported sheets or bulk crystals, r²SCAN+rVV10 missed two of our marks. Taking a top under the free atom's energy plus 0.3 eV as passable, it gave 4 of 5 reported outcomes (3 of them inferred with DFT's help), but not the only one that was blocked, Au at bilayer silica. For K on graphene it gave a binding 46% (0.46 eV) stronger, and a height just over 7% lower, than those on graphite, against marks of 25% and 7%. It met our marks on 6 bond lengths in graphene's holes (1.2% off on average; 4 are EXAFS fits of N-doped carbon powders) and on adatoms' sites and magnetism (5 of 6 right, but not Co's site).", "known_errors": "The search can miss a lower path or minimum. A second one, with other random starts and twice the effort, moved 5 of 58 random cases' barriers by over 0.1 eV: one down by 0.4 eV (53%), and four up by 8 to 14%. Another learned potential led DFT to a barrier over 0.1 eV lower in 2 of 27 (by 4 to 5%), and to such a deeper minimum in 1 of 28 (by 7% of its binding). Cells about twice as large moved 10 barriers by 0.05 eV on average (1.5% of their mean, but 45% of the smallest), and their binding energies by up to 7%, though the cases that depend most on the k-mesh weren't among them. In 4 cases VASP, on the same structures, differed by up to 0.02 eV in the barrier (at most 8%) and up to 0.13 eV in the binding energy (29% of that one).", "definitions": "A minimum counts if the guest has pulled none of the sheet's atoms from its place and lies within 3.6 Å of the defect's axis, or else only where no other was found. A landing is the lowest such one that an atom dropped from that side relaxed into, which can lie within the sheet, or at which the proposed paths stopped at over 2.1 Å from the middle on that side, if the way from there has the same top. A barrier is the path's top over that landing, so it leaves out the energy to get away again afterwards. The binding energy is the free atom's and the empty sheet's, less that of the deepest minimum that counts, which needn't lie on the path. A height is over the sheet's middle plane, as that lies about the atom. The solid metal is fcc Rh.", "doubts": ["Some of these results are doubtful; see the notes after them."], "empty_sheet": {"cell": "Hf16Se31", "unstrained_lattice_constant_A": 3.755, "faces_are_alike": false, "widest_straight_channel_radius_to_the_nuclei_A": 2.09, "cell_moment_muB": {"r²SCAN+rVV10": 0.0, "HSE06+rVV10": 0.0, "rev-vdW-DF2": 0.0, "RPBE": 0.0}, "highest_filled_and_lowest_empty_level_from_the_upper_vacuum_eV": {"r²SCAN+rVV10": [-4.99, -4.84], "HSE06+rVV10": [-5.04, -4.71]}, "about": "This is the lowest form that was found from starts near the plain cut. One whose atoms have hopped to other sites could be lower.", "largest_move_as_the_opening_relaxed_A": 0.43}, "free_atom_moment_muB": {"r²SCAN+rVV10": 3.0, "HSE06+rVV10": 3.0, "rev-vdW-DF2": 3.0, "RPBE": 3.0}, "outcome": "In r²SCAN+rVV10 the opening holds the atom 1.5 eV more tightly than the perfect sheet does, so getting away costs more than passing.", "energies": {"barrier_from_above_eV": {"r²SCAN+rVV10": 0.88, "HSE06+rVV10": 0.6, "rev-vdW-DF2": 1.01, "RPBE": 1.15}, "barrier_from_below_eV": {"r²SCAN+rVV10": 0.8, "HSE06+rVV10": 0.85, "rev-vdW-DF2": 0.81, "RPBE": 0.97}, "binding_energy_eV": {"r²SCAN+rVV10": 5.62, "HSE06+rVV10": 5.01, "rev-vdW-DF2": 5.94, "RPBE": 4.86}, "top_over_the_free_atom_eV": {"r²SCAN+rVV10": -4.74, "HSE06+rVV10": -4.41, "rev-vdW-DF2": -4.93, "RPBE": -3.71}, "deepest_minimum_over_the_solid_metal_eV": {"r²SCAN+rVV10": 0.17}, "top_over_the_solid_metal_eV": {"r²SCAN+rVV10": 1.05}, "deepest_minimum_over_an_adatom_on_the_perfect_sheet_eV": {"r²SCAN+rVV10": -1.52, "HSE06+rVV10": -1.19, "rev-vdW-DF2": -1.26, "RPBE": -1.21}, "top_over_an_adatom_on_the_perfect_sheet_eV": {"r²SCAN+rVV10": -0.64, "HSE06+rVV10": -0.59, "rev-vdW-DF2": -0.25, "RPBE": -0.06}}, "agreement": {"barrier_from_above": "The 4 functionals span 0.55 eV (62% of r²SCAN+rVV10's value), and agree on the sign.", "binding_energy": "The 4 functionals span 1.08 eV (19% of r²SCAN+rVV10's value), and agree on the sign.", "top_over_the_free_atom": "The 4 functionals span 1.22 eV (26% of r²SCAN+rVV10's value), and agree on the sign."}, "rates": {"about": "log₁₀ of the passages a second of an atom at the upper landing, by Arrhenius's law with an assumed, and not calculated, attempt frequency of 10¹³ per second. It leaves out getting away on the far side, and the atom's leaving by easier ways.", "at_100_C": {"r²SCAN+rVV10": 1.1, "HSE06+rVV10": 4.9, "rev-vdW-DF2": -0.6, "RPBE": -2.5, "spread_in_decades": 7.4}, "at_400_C": {"r²SCAN+rVV10": 6.4, "HSE06+rVV10": 8.5, "rev-vdW-DF2": 5.4, "RPBE": 4.4, "spread_in_decades": 4.1}}, "landing_from_above": {"height_A": 1.54, "nearest_neighbours_A": {"Hf": [2.53, 2.53, 2.53]}, "guest_hirshfeld_moment_muB": 0.02, "guest_bader_charge_e": -1.03, "largest_move_of_a_sheet_atom_A": 0.54, "cell_moment_muB": {"r²SCAN+rVV10": 1.0, "HSE06+rVV10": 1.0, "rev-vdW-DF2": 1.0, "RPBE": 1.0}, "about_the_moments": "On the finer k-mesh r²SCAN+rVV10 gives the cell 0.56 μB, so these moments, and the splitting of any levels, come partly from the coarser one.", "highest_filled_and_lowest_empty_level_from_the_upper_vacuum_eV": {"r²SCAN+rVV10": [-5.88, -5.85], "HSE06+rVV10": [-6.14, -5.95]}}, "landing_from_below": {"height_A": -1.22, "nearest_neighbours_A": {"Se": [2.44, 2.44, 2.44], "Hf": [2.62, 2.62, 2.62]}, "guest_hirshfeld_moment_muB": 0.0, "guest_bader_charge_e": -0.68, "largest_move_of_a_sheet_atom_A": 0.4, "cell_moment_muB": {"r²SCAN+rVV10": 1.0, "HSE06+rVV10": 1.0, "rev-vdW-DF2": 1.0, "RPBE": 1.0}, "about_the_moments": "On the finer k-mesh r²SCAN+rVV10 gives the cell 0.56 μB, so these moments, and the splitting of any levels, come partly from the coarser one.", "highest_filled_and_lowest_empty_level_from_the_upper_vacuum_eV": {"r²SCAN+rVV10": [-5.11, -4.97], "HSE06+rVV10": [-5.15, -4.85]}}, "top_of_the_path": {"height_A": 0.23, "nearest_neighbours_A": {"Hf": [2.5, 2.5, 2.51], "Se": [2.77, 2.78, 2.78]}, "guest_hirshfeld_moment_muB": 0.2, "guest_bader_charge_e": -0.59, "largest_move_of_a_sheet_atom_A": 0.11, "cell_moment_muB": {"r²SCAN+rVV10": 1.0, "HSE06+rVV10": 1.0, "rev-vdW-DF2": 1.0, "RPBE": 1.0}, "about_the_moments": "On the finer k-mesh r²SCAN+rVV10 gives the cell 0.78 μB, so these moments, and the splitting of any levels, come partly from the coarser one.", "highest_filled_and_lowest_empty_level_from_the_upper_vacuum_eV": {"r²SCAN+rVV10": [-5.15, -4.97], "HSE06+rVV10": [-5.16, -4.83]}, "energy_of_bending_the_sheet_alone_eV": 0.42}, "path": {"about": "From above to below, in r²SCAN+rVV10, without the finer mesh. Energies count from the landing from above, and the images' include the smearing's entropy.", "steps": [{"minimum_eV": 0.0, "height_A": 1.54, "nearest_neighbours_A": {"Hf": [2.53, 2.53, 2.53]}}, {"hop": "climbed", "top_eV": 1.09, "images_height_A": [1.54, 1.41, 1.11, 0.63, 0.23, -0.19, -0.7, -1.06, -1.22], "images_eV": [0.0, 0.12, 0.46, 0.95, 1.09, 0.95, 0.46, 0.19, 0.12], "images_cell_moment_muB": [1.0, 1.0, 1.0, 1.0, 1.0, 1.0, 1.0, 1.0, 1.0]}, {"minimum_eV": 0.12, "height_A": -1.22, "nearest_neighbours_A": {"Se": [2.44, 2.44, 2.44], "Hf": [2.62, 2.62, 2.62]}}], "crosses_this_far_from_the_axis_A": 0.0}, "structures": {"about": "Cartesian positions in Å, from r²SCAN+rVV10, of the guest and of 24 of the sheet's atoms about its way.", "cell": [[15.019, 0.0, 0.0], [-7.51, 13.007, 0.0], [0.0, 0.0, 17.0]], "empty": ["Hf -2.17 1.26 -0.26", "Se -1.81 -1.05 -1.49", "Se -1.87 3.17 1.50", "Se -3.93 2.27 -1.70", "Hf 0.00 -2.51 -0.26", "Se 1.81 -3.20 1.50", "Se 0.00 -4.53 -1.70", "Hf 2.18 1.26 -0.26", "Se 3.68 0.04 1.50", "Se 1.81 -1.05 -1.49", "Hf 0.00 4.35 0.00", "Se 1.87 3.17 1.50", "Se 0.00 2.10 -1.49", "Se -1.89 5.42 -1.53", "Hf 3.77 -2.18 0.00", "Se 3.75 -4.35 -1.53", "Se 5.64 -1.08 -1.53", "Se 3.93 2.27 -1.70", "Se 1.89 5.42 -1.53", "Se -3.68 0.04 1.50", "Se -5.64 -1.08 -1.53", "Hf -3.77 -2.18 0.00", "Se -1.81 -3.20 1.50", "Se -3.75 -4.35 -1.53"], "landing_from_above": ["Rh 0.00 0.00 1.47", "Hf -1.75 1.00 -0.06", "Se -1.93 -1.12 -1.67", "Se -1.86 3.21 1.54", "Se -3.77 2.17 -1.55", "Hf 0.00 -2.01 -0.06", "Se 1.85 -3.21 1.54", "Se 0.00 -4.36 -1.55", "Hf 1.74 1.00 -0.06", "Se 3.69 0.00 1.55", "Se 1.93 -1.11 -1.67", "Hf 0.00 4.30 0.00", "Se 1.86 3.21 1.54", "Se 0.00 2.23 -1.67", "Se -1.88 5.43 -1.55", "Hf 3.74 -2.16 -0.01", "Se 3.76 -4.35 -1.55", "Se 5.64 -1.08 -1.54", "Se 3.77 2.17 -1.55", "Se 1.88 5.43 -1.54", "Se -3.69 0.00 1.55", "Se -5.64 -1.08 -1.54", "Hf -3.74 -2.16 -0.01", "Se -1.85 -3.20 1.54", "Se -3.76 -4.35 -1.54"], "landing_from_below": ["Rh 0.00 0.00 -1.38", "Hf -2.06 1.19 -0.28", "Se -2.09 -1.21 -1.74", "Se -1.87 3.13 1.50", "Se -3.90 2.25 -1.68", "Hf 0.00 -2.38 -0.28", "Se 1.78 -3.18 1.50", "Se 0.00 -4.50 -1.68", "Hf 2.06 1.19 -0.28", "Se 3.65 0.05 1.50", "Se 2.09 -1.21 -1.74", "Hf 0.00 4.33 0.02", "Se 1.87 3.13 1.50", "Se 0.00 2.42 -1.74", "Se -1.90 5.47 -1.49", "Hf 3.75 -2.16 0.02", "Se 3.79 -4.38 -1.49", "Se 5.68 -1.09 -1.49", "Se 3.90 2.25 -1.68", "Se 1.90 5.47 -1.49", "Se -3.65 0.05 1.50", "Se -5.68 -1.09 -1.49", "Hf -3.75 -2.16 0.02", "Se -1.78 -3.18 1.50", "Se -3.79 -4.38 -1.49"], "top_of_the_path": ["Rh 0.00 0.00 0.18", "Hf -2.15 1.24 -0.16", "Se -1.88 -1.09 -1.55", "Se -1.90 3.23 1.54", "Se -3.94 2.27 -1.66", "Hf 0.00 -2.48 -0.16", "Se 1.85 -3.26 1.54", "Se 0.00 -4.55 -1.67", "Hf 2.15 1.24 -0.16", "Se 3.74 0.03 1.54", "Se 1.88 -1.09 -1.55", "Hf 0.00 4.31 0.01", "Se 1.90 3.23 1.54", "Se 0.00 2.17 -1.55", "Se -1.89 5.43 -1.53", "Hf 3.74 -2.16 0.01", "Se 3.76 -4.35 -1.53", "Se 5.64 -1.08 -1.53", "Se 3.94 2.27 -1.66", "Se 1.89 5.43 -1.53", "Se -3.74 0.03 1.54", "Se -5.64 -1.08 -1.53", "Hf -3.74 -2.16 0.00", "Se -1.85 -3.25 1.54", "Se -3.76 -4.35 -1.53"]}, "notes_on_the_results": {"doubts": ["The finer k-mesh moved r²SCAN+rVV10's barrier from 1.09 to 0.88 eV, so it probably depends on the cell's size too. On that mesh the guest leaves a band partly filled, which at this coverage costs an energy that a lone atom wouldn't pay."]}, "run_times": ["relaxation with r²SCAN+rVV10 in our DFT code (3 atoms): 8 s on 8 vCPUs (AMD EPYC).", "starting structures, relaxed by the learned potential PET-MAD-S 1.6 (47 atoms): 27 s on 4 vCPUs (AMD EPYC).", "r²SCAN+rVV10 relaxations in our DFT code, with searches for lower electronic states, 25 runs (47 to 48 atoms): 92 to 589 s each on 16 vCPUs (AMD EPYC).", "a search for resting places and paths, by the learned potential PET-MAD-S 1.6 (48 atoms): 623 s on 8 vCPUs (AMD EPYC).", "r²SCAN+rVV10 climbing elastic band in our DFT code, with a search for lower electronic states at its top, 4 runs (48 atoms): 767 to 1,178 s each on 16 vCPUs (AMD EPYC).", "single points in our DFT code, with searches for lower electronic states, by r²SCAN+rVV10, rev-vdW-DF2, RPBE, 5 runs (1 to 48 atoms): 60 to 1,153 s each on 16 vCPUs (AMD EPYC).", "HSE06+rVV10 single point in our DFT code, started from r²SCAN+rVV10's, with searches for lower electronic states, 4 runs (1 to 48 atoms): 14 to 49 s each on one H200.", "HSE06+rVV10 single point in our DFT code, started from r²SCAN+rVV10's, with searches for lower electronic states (48 atoms): 27 s on one H100.", "single points in our DFT code, with searches for lower electronic states, by r²SCAN+rVV10 (47 atoms): 230 s on 16 vCPUs (AMD EPYC).", "r²SCAN+rVV10 relaxation of the solid metal in our DFT code (1 atoms): 10 s on 8 vCPUs (AMD EPYC)."]}